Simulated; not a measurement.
{"material": "amorphous Ta₀.₆Al₀.₄O₂.₁ on InGaAs₂", "family": "amorphous insulators on silicon, germanium and other cubic channels", "design": {"channel": "InGaAs2", "host": "Ta", "guest": "Al", "share": 0.4, "nitrogen": 0}, "what": "one cell of amorphous Ta₀.₆Al₀.₄O₂.₁", "formula": "Al14Ta20O71", "method": "Quenched from the melt with the learned potential PET-MAD, which also gave the vibrations, and relaxed with its cell in r²SCAN (our DFT code). The gap with vibrations is from one snapshot, so its difference from the gap at rest is noisy. A gap is at Γ. It passes over one filled level for every 20 anions, and up to as many empty ones that are spread over fewer than ten atoms. The optical permittivity is from r²SCAN in VASP.", "check_against_measurements": {"summary": "This method failed its check, against internal photoemission from one group on 12 channels and photoemission from seven groups on silicon. Between channels, a change in the insulator's conduction edge over the channel's valence edge was 0.68 eV off (root mean square), where 0.5 was allowed and predicting no change gives 0.70. A change of insulator was 0.69 eV off for electrons, against 0.64, and 0.87 for holes, against 0.92. Without silica, both were about twice as far off as predicting no change. Against internal photoemission, the conduction edges of insulators other than silica lay 0.5 eV too low on silicon, on average, and 0.5 eV too high on germanium. Barriers for holes were 0.7 eV too high on average, and Al₂O₃'s and HfO₂'s on silicon 0.9 to 2.3 eV too high. Nine of the alloy channels weren't compared, SiGe among them. The channel's gap, which the barrier for electrons subtracts, is unchecked, as are the density, the permittivity and the bonds.", "properties": {}}, "caveats": ["By our own rule, a cell is partly crystallised if its cations' strongest Bragg peak is over half a perfect crystal's. Glassy ones have 0.15 to 0.4 of it, and some lie between.", "The hybrid's gaps of these glasses can miss those of real films by about 2 eV either way. Silica's is 9.9 eV against a measured 8.9 (Afanas'ev and Stesmans, 2000)."], "quench_ps": 13.8, "partly_crystallised": false, "density_g_cm3": 5.524, "optical_permittivity_zz": 3.213, "gap_ev": {"r2scan": 4.255, "hse06": 5.378, "dielectric_dependent_pbe0": 6.739, "dielectric_dependent_pbe0_with_vibrations": 6.249}, "cations": {"Al": {"anions_around": 4.5, "median_bond_angstrom": 1.804}, "Ta": {"anions_around": 5.3, "median_bond_angstrom": 1.924}}, "largest_force_left_ev_angstrom": 0.054, "structure_from_learned_potential": {"lattice_angstrom": [[11.425, 0.0, 0.0], [0.0, 11.425, 0.0], [0.0, 0.0, 11.425]], "sites_fractional": [["O", 0.93, 0.2155, 0.2395], ["Al", 0.0284, 0.1294, 0.9971], ["Ta", 0.2271, 0.4549, 0.3355], ["O", 0.9379, 0.6691, 0.1816], ["Al", 0.9684, 0.1023, 0.3556], ["Al", 0.7742, 0.0973, 0.5857], ["O", 0.8688, 0.1555, 0.0183], ["O", 0.4979, 0.221, 0.1784], ["O", 0.2914, 0.0001, 0.7902], ["O", 0.4199, 0.1436, 0.4008], ["O", 0.1588, 0.9301, 0.5381], ["O", 0.485, 0.3165, 0.5708], ["O", 0.9628, 0.4945, 0.8842], ["Ta", 0.8044, 0.7827, 0.1333], ["O", 0.7039, 0.1188, 0.2352], ["Ta", 0.0603, 0.196, 0.6034], ["Al", 0.449, 0.9113, 0.3111], ["Ta", 0.782, 0.2291, 0.1392], ["Al", 0.8588, 0.5274, 0.1971], ["Al", 0.5536, 0.1518, 0.3112], ["O", 0.4543, 0.9295, 0.1613], ["O", 0.0706, 0.8151, 0.7692], ["O", 0.967, 0.246, 0.8507], ["O", 0.5929, 0.3022, 0.3508], ["O", 0.0702, 0.1698, 0.4452], ["Al", 0.4746, 0.3634, 0.2548], ["Ta", 0.1013, 0.6332, 0.1313], ["O", 0.8998, 0.1896, 0.6013], ["O", 0.7456, 0.1407, 0.7524], ["O", 0.546, 0.7977, 0.6451], ["O", 0.6475, 0.1626, 0.5301], ["O", 0.3346, 0.3978, 0.1674], ["O", 0.1327, 0.7978, 0.2181], ["O", 0.2234, 0.5894, 0.2395], ["O", 0.2632, 0.1915, 0.5964], ["Ta", 0.1616, 0.8493, 0.3897], ["O", 0.0928, 0.7402, 0.001], ["Ta", 0.5241, 0.8975, 0.0196], ["Ta", 0.3173, 0.4216, 0.0065], ["O", 0.8631, 0.6984, 0.9517], ["O", 0.5496, 0.483, 0.1961], ["O", 0.4012, 0.2854, 0.9639], ["O", 0.7734, 0.8593, 0.2724], ["Ta", 0.9867, 0.8407, 0.9134], ["Ta", 0.1723, 0.9256, 0.7009], ["O", 0.8337, 0.5119, 0.3487], ["O", 0.1537, 0.3225, 0.2845], ["O", 0.7327, 0.6255, 0.1501], ["O", 0.9346, 0.8827, 0.0872], ["Ta", 0.7961, 0.2415, 0.8612], ["O", 0.6908, 0.8623, 0.0459], ["O", 0.0865, 0.3526, 0.6519], ["O", 0.0829, 0.0668, 0.7016], ["O", 0.1811, 0.5263, 0.0286], ["O", 0.4908, 0.5676, 0.526], ["Ta", 0.0907, 0.6267, 0.5143], ["O", 0.8426, 0.8827, 0.829], ["Al", 0.5132, 0.2006, 0.0246], ["Ta", 0.8009, 0.5474, 0.4983], ["O", 0.2278, 0.7069, 0.4521], ["O", 0.8336, 0.0582, 0.4225], ["O", 0.9361, 0.5625, 0.5822], ["Ta", 0.4144, 0.1613, 0.5599], ["O", 0.7951, 0.389, 0.145], ["O", 0.0745, 0.2822, 0.0365], ["O", 0.0765, 0.5184, 0.3939], ["O", 0.0368, 0.9672, 0.3209], ["O", 0.5216, 0.0566, 0.9806], ["O", 0.575, 0.9966, 0.3531], ["O", 0.1459, 0.6056, 0.6792], ["Al", 0.0409, 0.3207, 0.1833], ["Ta", 0.5494, 0.7123, 0.5056], ["Ta", 0.8159, 0.5675, 0.856], ["O", 0.0361, 0.9945, 0.9156], ["O", 0.7734, 0.3929, 0.81], ["O", 0.7139, 0.422, 0.5488], ["O", 0.4899, 0.7762, 0.373], ["O", 0.4077, 0.8453, 0.9123], ["O", 0.3663, 0.4597, 0.6967], ["O", 0.6792, 0.5481, 0.9417], ["O", 0.0049, 0.4726, 0.1633], ["O", 0.5186, 0.7255, 0.0831], ["O", 0.5986, 0.8973, 0.8273], ["Ta", 0.7199, 0.8414, 0.7335], ["Al", 0.0602, 0.9317, 0.1715], ["Al", 0.3994, 0.446, 0.5402], ["Ta", 0.5752, 0.5795, 0.0708], ["O", 0.0925, 0.0675, 0.1192], ["O", 0.3888, 0.4136, 0.3788], ["O", 0.7099, 0.6879, 0.4842], ["O", 0.3132, 0.8166, 0.6756], ["O", 0.4374, 0.5249, 0.9809], ["O", 0.7504, 0.9424, 0.6128], ["Al", 0.0477, 0.3696, 0.9092], ["Al", 0.7283, 0.9917, 0.3332], ["O", 0.7643, 0.6709, 0.7312], ["O", 0.243, 0.4659, 0.518], ["Al", 0.6263, 0.3077, 0.5001], ["O", 0.1959, 0.3927, 0.8589], ["Ta", 0.4259, 0.9024, 0.755], ["Ta", 0.2069, 0.4573, 0.7009], ["O", 0.4661, 0.0319, 0.6487], ["O", 0.3029, 0.9205, 0.3539], ["O", 0.015, 0.7575, 0.4605], ["O", 0.6711, 0.2428, 0.9976]]}, "structure_after_r2scan": {"lattice_angstrom": [[11.44, 0.135, -0.182], [0.135, 11.18, 0.32], [-0.182, 0.32, 12.077]], "sites_fractional": [["O", 0.9384, 0.2165, 0.2351], ["Al", 0.0356, 0.1467, 0.9979], ["Ta", 0.221, 0.4523, 0.3363], ["O", 0.9349, 0.6707, 0.1765], ["Al", 0.9736, 0.1016, 0.3458], ["Al", 0.7894, 0.0811, 0.5454], ["O", 0.8767, 0.1695, 0.0248], ["O", 0.5012, 0.2243, 0.1774], ["O", 0.3003, 0.9867, 0.7746], ["O", 0.4264, 0.1015, 0.3859], ["O", 0.1632, 0.8834, 0.5423], ["O", 0.4773, 0.2979, 0.5511], ["O", 0.9514, 0.5209, 0.9164], ["Ta", 0.8054, 0.7918, 0.1168], ["O", 0.7139, 0.1246, 0.2311], ["Ta", 0.0664, 0.1739, 0.592], ["Al", 0.4369, 0.9399, 0.3323], ["Ta", 0.7863, 0.2361, 0.1354], ["Al", 0.8561, 0.53, 0.1979], ["Al", 0.5626, 0.1453, 0.2995], ["O", 0.4365, 0.9422, 0.1844], ["O", 0.0834, 0.8142, 0.7916], ["O", 0.9744, 0.2801, 0.8742], ["O", 0.583, 0.2917, 0.3504], ["O", 0.0674, 0.1604, 0.4407], ["Al", 0.4707, 0.3652, 0.2538], ["Ta", 0.0931, 0.6345, 0.1307], ["O", 0.9054, 0.1646, 0.5959], ["O", 0.7593, 0.172, 0.7789], ["O", 0.5616, 0.7802, 0.6737], ["O", 0.6538, 0.1491, 0.5242], ["O", 0.3393, 0.3969, 0.1626], ["O", 0.1241, 0.7911, 0.2191], ["O", 0.2199, 0.5807, 0.2283], ["O", 0.265, 0.1643, 0.5661], ["Ta", 0.1533, 0.8373, 0.3855], ["O", 0.0913, 0.7473, 0.0082], ["Ta", 0.5042, 0.9079, 0.0521], ["Ta", 0.3169, 0.4324, 0.0133], ["O", 0.8507, 0.7313, 0.9618], ["O", 0.5542, 0.4785, 0.1926], ["O", 0.4046, 0.302, 0.9664], ["O", 0.7952, 0.8609, 0.2539], ["Ta", 0.9887, 0.862, 0.9148], ["Ta", 0.188, 0.8913, 0.6963], ["O", 0.8207, 0.5167, 0.339], ["O", 0.1653, 0.3135, 0.2843], ["O", 0.7301, 0.6351, 0.1467], ["O", 0.9359, 0.8967, 0.078], ["Ta", 0.8043, 0.268, 0.878], ["O", 0.6701, 0.8771, 0.056], ["O", 0.1003, 0.3224, 0.6544], ["O", 0.0967, 0.0399, 0.6846], ["O", 0.1609, 0.5144, 0.0276], ["O", 0.4724, 0.5672, 0.5352], ["Ta", 0.0847, 0.6046, 0.5009], ["O", 0.8541, 0.9059, 0.8192], ["Al", 0.5166, 0.2133, 0.0319], ["Ta", 0.7922, 0.5387, 0.4823], ["O", 0.2186, 0.6817, 0.4283], ["O", 0.8406, 0.0518, 0.4076], ["O", 0.9315, 0.5386, 0.5602], ["Ta", 0.4156, 0.1376, 0.5375], ["O", 0.7918, 0.3981, 0.1428], ["O", 0.0898, 0.2908, 0.0472], ["O", 0.0658, 0.5042, 0.3824], ["O", 0.0342, 0.9646, 0.3104], ["O", 0.5117, 0.066, 0.9979], ["O", 0.5939, 0.9885, 0.337], ["O", 0.1416, 0.5902, 0.6589], ["Al", 0.0528, 0.3167, 0.1845], ["Ta", 0.5407, 0.7124, 0.5346], ["Ta", 0.8028, 0.5872, 0.8749], ["O", 0.0371, 0.0168, 0.9138], ["O", 0.764, 0.427, 0.8264], ["O", 0.7073, 0.4102, 0.5311], ["O", 0.4766, 0.8149, 0.4286], ["O", 0.4305, 0.849, 0.9205], ["O", 0.3591, 0.4239, 0.6832], ["O", 0.6605, 0.5856, 0.9487], ["O", 0.0021, 0.4695, 0.1686], ["O", 0.5023, 0.7327, 0.1176], ["O", 0.6078, 0.9331, 0.8068], ["Ta", 0.7273, 0.8593, 0.7338], ["Al", 0.0585, 0.9328, 0.1689], ["Al", 0.3896, 0.4366, 0.5334], ["Ta", 0.5691, 0.5934, 0.0814], ["O", 0.1, 0.0669, 0.113], ["O", 0.3872, 0.4182, 0.3732], ["O", 0.6951, 0.679, 0.4936], ["O", 0.3332, 0.7884, 0.6976], ["O", 0.4262, 0.5484, 0.9945], ["O", 0.7623, 0.9363, 0.6022], ["Al", 0.0591, 0.4068, 0.9394], ["Al", 0.7419, 0.9835, 0.316], ["O", 0.7783, 0.6883, 0.7459], ["O", 0.2342, 0.4543, 0.5078], ["Al", 0.6197, 0.2955, 0.4916], ["O", 0.1937, 0.4107, 0.8595], ["Ta", 0.441, 0.8937, 0.7648], ["Ta", 0.2038, 0.438, 0.7029], ["O", 0.4635, 0.011, 0.6332], ["O", 0.2846, 0.918, 0.3516], ["O", 0.0076, 0.7439, 0.451], ["O", 0.6712, 0.2528, 0.0064]]}, "run_times": ["r²SCAN and HSE06 on the channel's crystal in our DFT code (8 atoms): 279 s on 16 vCPUs (AMD EPYC).", "melt, quench and vibrations of the glass with PET-MAD, 6 runs (105 atoms): 1,544 to 1,998 s each on 4 vCPUs (AMD EPYC, Intel Xeon).", "r²SCAN relaxation of the glass in our DFT code, 6 runs (105 atoms): 143 to 488 s each on 16 vCPUs (AMD EPYC).", "levels of the glass in our DFT code, once with HSE06 and twice with dielectric-dependent PBE0, 6 runs (105 atoms): 181 to 343 s each on 16 vCPUs (AMD EPYC).", "melt and quench of the insulator on the channel with PET-MAD, 10 runs (249 atoms): 1,349 to 2,766 s each on 16 vCPUs (AMD EPYC).", "r²SCAN relaxation of the stack in our DFT code, 10 runs (249 atoms): 269 to 1,065 s each on 16 vCPUs (AMD EPYC, Intel Xeon)."]}